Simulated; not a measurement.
{"formula": "MoAs2", "space_group": "C2/m", "property": "optical response and colour of a metal", "method": {"name": "r²SCAN", "program": "dft", "known_error": "In our tests on 21 metals, its reflectance near 633 nm missed the measured one by 4 percentage points in the median, but by 19 to 28 in copper, TiN and AuAl₂, and in an earlier test by 38 in VN."}, "notes": ["The spectrum is that of independent particles, without local fields or spin–orbit coupling. The free electrons' damping isn't calculated, but taken as 0.1 eV. The transitions between bands are smeared by 0.1 eV, and their lifetimes, which would smooth peaks and dips, are left out.", "A reflectance is a flat surface's at normal incidence, and the colour is that of its mirror reflection in daylight. They and ε are means over polarisations. The film is free-standing and has that mean ε, and the sunlight is AM1.5G. The sphere is far smaller than the wavelength, and a value for a range is a mean over photon energy.", "The lowest plasmon is taken as the first energy at which ε₁ rises through zero with an ε₂ under 2, or under 5 if that zero is sharp. The strongest peak of energy loss can lie far higher. Over 8 eV ε₁ often grazes zero, so the plasmon can be many eV wide, and another zero could have counted. Its energy hasn't been tested against measurement."], "caution": "The crystal's structure or ground state is in some doubt; see the notes after the results.", "structure": {"cell": {"a": 9.066, "b": 3.328, "c": 7.74, "beta": 119.33}, "sites": [["Mo", "4i", 0.1542, 0, 0.2022], ["As", "4i", 0.1457, 0, 0.5316], ["As", "4i", 0.4031, 0, 0.1049]], "relaxed_in": "r²SCAN", "starting_structure": "a calculated one from the Alexandria database"}, "values": {"unscreened_plasma_energy_of_free_electrons_eV": 2.8, "least_unscreened_plasma_energy_over_polarisations_eV": 1.94, "polarisation_of_plasmon_and_onset": "in the direction in which the crystal conducts best", "lowest_plasmon_eV": 21.79, "interband_onset_eV": null, "reflectance_percent": {"450 nm": 50, "550 nm": 45, "633 nm": 46, "650 nm": 46}, "permittivity_at_633_nm": {"ε1": 17, "ε2": 16}, "interband_ε2": {"0.5 eV": 35, "0.75 eV": 25, "1 eV": 19, "1.25 eV": 12, "1.5 eV": 15, "2 eV": 16, "3 eV": 20, "5 eV": 19}, "colour_CIELAB": {"L*": 74, "a*": 2, "b*": -3, "C*": 4}, "sunlight_absorbed_by_an_opaque_piece_percent": 52, "daylight_through_a_10_nm_film_percent": 24, "width_of_hyperbolic_range_eV": 0.0, "absorption_of_a_small_sphere_in_water_um2_per_um3": {"400 to 700 nm": 6.7, "700 to 1350 nm": 3.9}, "mean_interband_ε2_from_800_to_2500_nm": 20}, "ground_state": {"method": "r²SCAN", "program": "dft", "energy_above_hull_meV_per_atom": 0, "magnetic_order": "none"}, "notes_on_the_results": {"notes": ["The free electrons' plasma energy is 2.80 eV (3.8 nearly perpendicular to the ab plane, 2.3 at 7° from a and 1.9 along b). The plasmon is given for light polarised in the direction in which the crystal conducts best. That polarisation's ε₁ first rises through zero at 1.13 eV, but with an ε₂ of 18 that is too damped to count as a plasmon. The lowest zero that is sharp, or has little loss, is the plasmon at 21.79 eV.", "Up to 8 eV, the mean ε₂ of the transitions between bands has local peaks of 35 at 0.6 eV and 25 at 3.7 eV. For light polarised in the direction in which the crystal conducts best, the ε₂ of the transitions between bands is already over 1 at 0.3 eV, the lowest energy that is looked at, so no onset is given. A clear window, in which it stays under 1 just above the plasmon, is looked for only where the plasmon lies under 5 eV.", "At 633 nm, depending on the polarisation, the reflectance runs from 42 to 50%, a contrast of 8 points.", "Between 0.5 and 5 eV, a small sphere of it in water absorbs with its most prominent peak at 1.21 eV, where its cross-section for each volume is 4.2 μm² per μm³ and ε is 1.6 + 17i for the polarisation that absorbs most. By 5 eV that cross-section has risen further, to 29. The sphere's plasmon needs ε₁ near −3.5 and a small ε₂.", "From 0.3 eV, the lowest energy that is looked at, to 1.18 eV, ε₁ is negative for one polarisation and positive for another, and that is the widest of several such stretches. But to count as hyperbolic it has to be larger in size than ε₂ in both, and no such range is 0.05 eV wide. Within that stretch it comes nearest at 0.34 eV, where ε is −56 + 63i at 12° from c and 16 + 18i along b.", "The remaining notes are on the crystal's structure and ground state.", "Learned potentials relaxed some other structures of this formula and put them higher, and DFT didn't calculate them, so one may still be lower."]}, "run_times": {"this_property": ["r²SCAN single point with independent-particle optics (6 atoms, 675 k-points, 86 bands, k·p interpolation between the k-points): 71 s on 4 vCPUs (AMD EPYC)."]}}